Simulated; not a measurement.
{"formula": "Mg2InMoO6", "space_group": "P1", "property": "infrared spectrum", "method": {"name": "r²SCAN+U (U = 2.7 eV on Mo), from the harmonic vibrations at Γ and the Born charges, with those charges from Berry phases, and with the electronic permittivity in HSE06", "program": "dft", "known_error": "In our tests of r²SCAN on 200 measured infrared and Raman lines of 41 crystals, half of the frequencies were within 1.6% and nine in ten within 7%, soft ones worst, but no intensity was compared with a measurement; none of those tests was on a magnet."}, "notes": ["In our tests HSE06's electronic permittivity was 5% below the measured one in MnO, and 7 to 25% below PBEsol+U's in four oxides.", "By symmetry, the optical modes are 27A, seen in both Raman and infrared spectra.", "Only a few kinds of bond are examined in naming a mode's motion, so it may also stretch others.", "The lines are at their harmonic, transverse frequencies. Stability away from Γ wasn't calculated. Intensities are areas, averaged over directions and for a mole of the formula as it's written. A relative one has the largest as 100. Only the main shares of the kinetic energy are given.", "The remaining notes are on the crystal's structure and ground state.", "The gap in r²SCAN+U may be too narrow, but a U on Mo or W can also open a gap in a crystal that is really a metal.", "r²SCAN+U can choose the wrong magnetic order, or give one to a crystal that really has none.", "A U can give moments to a compound with one d electron that really has none, as it does the metal SrVO₃, and VO₂, whose ions really pair."], "caution": "Some of these results are doubtful; see the notes after them.", "values": {"infrared_active_lines": 27, "strongest_line_cm-1": 474, "its_intensity_km_per_mol": 1284, "total_intensity_km_per_mol": 9680, "highest_polar_longitudinal_frequency_cm-1": 818, "lines": [{"frequency_cm-1": 161, "symmetry": "A", "relative_intensity": 22, "raman_active": true, "kinetic_energy": "In 57%, O 25%"}, {"frequency_cm-1": 193, "symmetry": "A", "relative_intensity": 16, "raman_active": true, "kinetic_energy": "In 51%, O 32%"}, {"frequency_cm-1": 205, "symmetry": "A", "relative_intensity": 15, "raman_active": true, "kinetic_energy": "In 49%, O 24%, Mo 20%"}, {"frequency_cm-1": 223, "symmetry": "A", "relative_intensity": 16, "raman_active": true, "kinetic_energy": "O 53%, Mo 30%"}, {"frequency_cm-1": 229, "symmetry": "A", "relative_intensity": 39, "raman_active": true, "kinetic_energy": "Mg 40%, O 29%, Mo 26%"}, {"frequency_cm-1": 241, "symmetry": "A", "relative_intensity": 26, "raman_active": true, "kinetic_energy": "O 65%, Mg 27%"}, {"frequency_cm-1": 280, "symmetry": "A", "relative_intensity": 8, "raman_active": true, "kinetic_energy": "O 57%, Mg 36%"}, {"frequency_cm-1": 288, "symmetry": "A", "relative_intensity": 2, "raman_active": true, "kinetic_energy": "O 48%, Mg 37%"}, {"frequency_cm-1": 293, "symmetry": "A", "relative_intensity": 2, "raman_active": true, "kinetic_energy": "Mg 46%, O 35%, Mo 17%"}, {"frequency_cm-1": 308, "symmetry": "A", "relative_intensity": 11, "raman_active": true, "kinetic_energy": "O 71%, Mg 21%"}, {"frequency_cm-1": 314, "symmetry": "A", "relative_intensity": 59, "raman_active": true, "kinetic_energy": "O 50%, Mg 48%"}, {"frequency_cm-1": 351, "symmetry": "A", "relative_intensity": 12, "raman_active": true, "kinetic_energy": "Mg 51%, O 43%"}, {"frequency_cm-1": 360, "symmetry": "A", "relative_intensity": 14, "raman_active": true, "kinetic_energy": "O 44%, Mg 43%"}, {"frequency_cm-1": 370, "symmetry": "A", "relative_intensity": 24, "raman_active": true, "kinetic_energy": "O 45%, Mg 38%, Mo 16%"}, {"frequency_cm-1": 381, "symmetry": "A", "relative_intensity": 12, "raman_active": true, "kinetic_energy": "O 50%, Mg 41%"}, {"frequency_cm-1": 404, "symmetry": "A", "relative_intensity": 24, "raman_active": true, "kinetic_energy": "O 81%, Mg 17%"}, {"frequency_cm-1": 414, "symmetry": "A", "relative_intensity": 11, "raman_active": true, "kinetic_energy": "O 68%, Mg 16%"}, {"frequency_cm-1": 436, "symmetry": "A", "relative_intensity": 30, "raman_active": true, "kinetic_energy": "O 84%"}, {"frequency_cm-1": 452, "symmetry": "A", "relative_intensity": 87, "raman_active": true, "kinetic_energy": "O 77%, Mg 22%"}, {"frequency_cm-1": 474, "symmetry": "A", "relative_intensity": 100, "raman_active": true, "kinetic_energy": "O 81%, Mg 16%"}, {"frequency_cm-1": 523, "symmetry": "A", "relative_intensity": 76, "raman_active": true, "kinetic_energy": "O 88%"}, {"frequency_cm-1": 540, "symmetry": "A", "relative_intensity": 15, "raman_active": true, "kinetic_energy": "O 97%", "motion": "stretches Mo–O"}, {"frequency_cm-1": 555, "symmetry": "A", "relative_intensity": 19, "raman_active": true, "kinetic_energy": "O 97%", "motion": "stretches Mo–O"}, {"frequency_cm-1": 586, "symmetry": "A", "relative_intensity": 23, "raman_active": true, "kinetic_energy": "O 94%"}, {"frequency_cm-1": 605, "symmetry": "A", "relative_intensity": 13, "raman_active": true, "kinetic_energy": "O 94%"}, {"frequency_cm-1": 624, "symmetry": "A", "relative_intensity": 67, "raman_active": true, "kinetic_energy": "O 90%", "motion": "stretches Mo–O"}, {"frequency_cm-1": 753, "symmetry": "A", "relative_intensity": 11, "raman_active": true, "kinetic_energy": "O 98%", "motion": "stretches Mo–O"}]}, "structure": {"cell": {"a": 5.193, "b": 5.217, "c": 5.573, "alpha": 62.16, "beta": 62.44, "gamma": 61.05}, "sites": [["Mg", "1a", 0, 0, 0], ["Mg", "1a", 0.4959, 0.5137, 0.4991], ["In", "1a", 0.7908, 0.7902, 0.6421], ["Mo", "1a", 0.2921, 0.3075, 0.1163], ["O", "1a", 0.1065, 0.3854, 0.8291], ["O", "1a", 0.1885, 0.9239, 0.3112], ["O", "1a", 0.3777, 0.7005, 0.8191], ["O", "1a", 0.5509, 0.2212, 0.3038], ["O", "1a", 0.6816, 0.1151, 0.8225], ["O", "1a", 0.905, 0.5872, 0.3026]], "relaxed_in": "r²SCAN+U (U = 2.7 eV on Mo)", "starting_structure": "a calculated one from the Alexandria database"}, "ground_state": {"method": "r²SCAN+U", "program": "dft", "energy_above_hull_meV_per_atom": 52, "magnetic_order": "ferromagnetic"}, "notes_on_the_results": {"notes": ["The second strongest line, at 452 cm⁻¹, is 87% as strong as the strongest, so a small error could make them change places.", "The Born charges, as means over directions and each element's atoms, are 2.11 for Mg, 3.79 for In, 5.91 for Mo and −2.32 for O. A line's dipole needn't follow from the mean Born charges, since their principal values run from 1.47 to 2.51 for Mg and from −4.28 to −1.32 for O."]}, "run_times": {"this_property": ["r²SCAN+U finite-difference Γ-point phonons with their ground state (10 atoms, 6×6×6 k-mesh, spin-polarised): 13 min on 16 vCPUs (Intel Xeon).", "r²SCAN+U single point with Berry-phase polarisation, 61 runs (10 atoms, 7×7×7 k-mesh, spin-polarised): 14 to 52 s each on 16 vCPUs, summing to 37 min.", "HSE06 single point (10 atoms, 80 k-points, spin-polarised): 2.7 min on 16 vCPUs (Intel Xeon).", "HSE06 DFPT permittivity and Born charges with their ground state (10 atoms, 80 k-points, further k-points of its own for the field's response, spin-polarised): 17 min on 16 vCPUs (Intel Xeon).", "Together these used 19 vCPU-hours."]}}